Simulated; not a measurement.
{"formula": "AcScPuO6", "space_group": "P-31c", "property": "effective masses", "method": {"name": "r²SCAN without spin–orbit coupling or phonons, as the bare bands' conductivity masses, averaged over each edge's carriers at 300 K", "program": "The DFT code and BoltzTraP2 26.3.1"}, "notes": ["A carrier's mass is the harmonic mean over directions.", "The distance to the next band is the least at one k-point, among the states within 0.1 eV of the edge.", "A density-of-states mass is that of one band with both spins which would hold as many carriers.", "The moments are held in their order, which a real crystal may have lost at 300 K. Another order, even of nearly the same energy, can halve or double a heavy mass.", "In reality an actinide's 5f bands are much changed by spin–orbit coupling and by correlation, which are left out, so the figures for any edge that is made of them are only a rough guide.", "The remaining notes are on the crystal's structure and ground state.", "A partly filled 5f shell has several states in r²SCAN, and a calculation can end in one that is up to 0.1 eV per atom above the lowest, with another gap and another ranking of the magnetic orders.", "r²SCAN puts the filled 5f levels of plutonium too high and the empty ones too low, so the real gap may be much wider than r²SCAN's, as it was by 1.5 to 2 eV in our tests of three dioxides.", "The ground state's two gaps alone don't show whether spin–orbit coupling has inverted the bands.", "With spin–orbit coupling a gap in r²SCAN is usually too narrow, unless the bands are inverted, so it needn't be nearer the real one than the gap without.", "r²SCAN can choose the wrong magnetic order, or give one to a crystal that really has none."], "caution": "Some of these results are doubtful; see the notes after them.", "values": {"electron_mass_mₑ": 28, "electron_masses_by_direction_mₑ": {"in the ab plane": 30, "along c": 26}, "electron_density_of_states_mass_mₑ": 19, "effective_density_of_conduction_states_at_300_K_per_cm3": 2e+21, "conduction_bottom_at": "Γ", "distance_to_the_next_conduction_band_of_its_spin_eV": 0.0, "distance_to_the_conduction_bottom_of_the_other_spin_eV": 0.62, "hole_mass_mₑ": 11, "hole_masses_by_direction_mₑ": {"in the ab plane": 11, "along c": 11}, "hole_density_of_states_mass_mₑ": 7.1, "effective_density_of_valence_states_at_300_K_per_cm3": 4.8e+20, "valence_top_at": "Γ", "distance_to_the_next_valence_band_of_its_spin_eV": 0.0, "distance_to_the_valence_top_of_the_other_spin_eV": 1.16}, "structure": {"cell": {"a": 5.55, "c": 10.558}, "sites": [["Sc", "2c", "1/3", "2/3", 0.25], ["Ac", "2b", 0, 0, 0], ["Pu", "2d", "2/3", "1/3", 0.25], ["O", "12i", 0.007, 0.3725, 0.6438]], "relaxed_in": "r²SCAN", "starting_structure": "a calculated one from the Alexandria database"}, "ground_state": {"method": "r²SCAN", "program": "dft", "energy_above_hull_meV_per_atom": 41, "magnetic_order": "ferromagnetic", "kind_of_order_is_decided_in_this_method": false}, "notes_on_the_results": {"notes": ["Spin–orbit coupling, which is left out, takes much of r²SCAN's gap, so the real masses may be far from these, and even several times lighter.", "Two bands of one spin meet at the conduction bottom, to within 5 meV.", "HSE06 puts the conduction bottom at M, so the electrons' masses may differ from these.", "The gap of these bands, 0.83 eV, is well under HSE06's, 2.61, so their edges may be other states than the real ones, or have other shapes.", "The remaining notes are on the crystal's structure and ground state.", "The ground state's moments on plutonium are the spins alone, without the orbital moments that spin–orbit coupling brings. The real moments on plutonium, and their order, may be quite different, or they may vanish.", "The magnetic order is undecided, since the lowest states are too close to rank with confidence.", "The gap depends on the order: in r²SCAN and on the same k-points, another state, with opposed spins and no net moment, has a gap that is 0.06 eV wider."], "on_the_method": {"known_error": "We have no test on magnets or on bands as narrow as its electrons' and holes', whose masses depend strongly on the functional, and whose real carriers often hop as small polarons."}}, "run_times": {"this_property": ["r²SCAN single point with band energies, 5 runs (18 atoms, 196 k-points, spin-polarised): from 34 s (bands at 119 k-points) to 2.2 min (bands at 320 k-points) on 16 vCPUs, summing to 5.9 min.", "BoltzTraP2, band interpolation and Boltzmann transport (18 atoms, 6 bands, 185 irreducible k-points): 7 s on 4 vCPUs (AMD EPYC).", "Together these used 95 vCPU-minutes."]}}